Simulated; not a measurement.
{"formula": "Al6Ge5", "space_group": "R-3c", "property": "electronic permittivity and Born charges", "method": {"name": "HSE06 perturbation theory, with the ions held, on the structure from r²SCAN", "program": "dft", "known_error": "In our tests of HSE06 on 19 crystals without moments, the electronic permittivity was typically 2% from the measured one, and at worst 35% too low."}, "notes": ["The structure's stability wasn't tested in HSE06."], "caution": "Some of these results are doubtful; see the notes after them.", "structure": {"cell": {"a": 11.455, "c": 11.666}, "sites": [["Al", "36f", 0.0763, 0.2389, 0.4091], ["Ge", "12c", 0, 0, 0.1436], ["Ge", "18e", 0.35, 0, 0.25]], "relaxed_in": "r²SCAN", "starting_structure": "a calculated one from the Materials Project"}, "values": {"electronic_permittivity": null, "refractive_index": null, "principal_refractive_indices": null, "birefringence": null, "reflectance_below_the_gap": null, "electronic_polarisability_Å3_per_formula_unit": null, "electronic_permittivity_tensor": null, "born_charges_e": null}, "ground_state": {"method": "r²SCAN", "program": "dft", "energy_above_hull_meV_per_atom": 47, "magnetic_order": "none"}, "notes_on_the_results": {"notes": ["The numbers that follow are only as calculated, and are too unsure to count as results. The response to a field didn't converge with the k-points of our usual mesh, and no finer one was run.", "Electronic permittivity ε∞, with the ions held: 21.50 in the plane of a and b and 24.79 along c, with a mean of 22.59. Well below the gap and above the vibrations, the mean gives a refractive index of 4.753, and the birefringence is 0.342, with the higher index for a field along c.", "Born charges in e, as means over directions: Al +2.17 (principal values +1.51, +2.20 and +2.81), Ge1 −1.65 (principal values −1.77, −1.77 and −1.41), Ge2 −3.24 (principal values −4.19, −3.12 and −2.43).", "Where the gap without exact exchange is narrow or closed, as it is here, HSE06's electronic permittivity can be far off.", "The remaining notes are on the crystal's structure and ground state.", "At its size, the gap in r²SCAN is typically 20 to 40% too narrow, by our tests, and can be under half the real one."]}, "run_times": {"this_property": ["HSE06 single point (22 atoms, 3×3×3 k-mesh): 39 s on 16 vCPUs (AMD EPYC).", "HSE06 DFPT permittivity and Born charges with their ground state (22 atoms, 3×3×3 k-mesh): 14 min on 16 vCPUs (AMD EPYC).", "Together these used 4.0 vCPU-hours."]}}